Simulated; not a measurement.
{"formula": "BiF3", "space_group": "P-3c1", "property": "shifts of the vibrations at Γ with pressure", "method": {"name": "harmonic modes at Γ, from force constants by perturbation theory in r²SCAN, in cells with 2% less and more volume, with the shape and atoms relaxed", "program": "The DFT code, with our own scripts for the modes and their slopes", "known_error": "In our tests on 14 insulators without moments, half of 62 measured slopes, all under 10 cm⁻¹ per GPa, were met within 0.4, and nine in ten within 1.1."}, "notes": ["A Grüneisen parameter is −d ln ν/d ln V, and a slope is that times the frequency over the bulk modulus, both at zero pressure and 0 K.", "A line whose frequency is imaginary or zero is given no shift.", "Under 50 cm⁻¹ neither a Grüneisen parameter nor a slope counts as a value, since a small error in the forces can change them much.", "In our tests, two codes' Grüneisen parameters differed by up to 0.15 for lines above 170 cm⁻¹, and mostly by up to 0.4 for those from 90 to 150, and none under 90 was compared. For a line near 90 cm⁻¹ that pressure softens fast, they were −5.9 and −4.4.", "Polar modes are taken at their transverse frequencies.", "A negative frequency is an imaginary one.", "The vibrations are calculated without spin–orbit coupling, which can shift them with such heavy atoms.", "The remaining notes are on the crystal's structure and ground state.", "Without spin–orbit coupling, the gap in r²SCAN of a compound of Pb, Bi or Po can be far wider than the real one, as it is in PbTe and Bi₂Te₃.", "With spin–orbit coupling a gap in r²SCAN is usually too narrow, so it needn't be nearer the real one than the gap without."], "caution": "Some of these results are doubtful; see the notes after them.", "values": {"highest_mode_slope_cm-1_per_GPa": null, "highest_mode_gruneisen_parameter": null, "least_gruneisen_parameter_of_modes_from_50_cm-1": null, "modes": [{"frequency_cm-1": -81, "symmetry": "A2u", "allowed_in": "infrared", "gruneisen_parameter": null, "slope_cm-1_per_GPa": null, "kinetic_energy_and_motion": "F 80%, Bi 20%; stretches Bi–F"}, {"frequency_cm-1": -16, "symmetry": "Eg", "allowed_in": "Raman", "gruneisen_parameter": null, "slope_cm-1_per_GPa": null, "kinetic_energy_and_motion": "Bi 95%"}, {"frequency_cm-1": -10, "symmetry": "A2g", "allowed_in": "neither Raman nor infrared", "gruneisen_parameter": null, "slope_cm-1_per_GPa": null, "kinetic_energy_and_motion": "F 77%, Bi 23%"}, {"frequency_cm-1": 35, "symmetry": "A1u", "allowed_in": "neither Raman nor infrared", "gruneisen_parameter": null, "slope_cm-1_per_GPa": null, "kinetic_energy_and_motion": "F 62%, Bi 38%"}, {"frequency_cm-1": 49, "symmetry": "Eu", "allowed_in": "infrared", "gruneisen_parameter": null, "slope_cm-1_per_GPa": null, "kinetic_energy_and_motion": "Bi 59%, F 41%; stretches Bi–F"}, {"frequency_cm-1": 73, "symmetry": "Eu", "allowed_in": "infrared", "gruneisen_parameter": null, "slope_cm-1_per_GPa": null, "kinetic_energy_and_motion": "Bi 54%, F 46%"}, {"frequency_cm-1": 82, "symmetry": "Eg", "allowed_in": "Raman", "gruneisen_parameter": null, "slope_cm-1_per_GPa": null, "kinetic_energy_and_motion": "Bi 94%"}, {"frequency_cm-1": 87, "symmetry": "Eg", "allowed_in": "Raman", "gruneisen_parameter": null, "slope_cm-1_per_GPa": null, "kinetic_energy_and_motion": "Bi 61%, F 39%"}, {"frequency_cm-1": 92, "symmetry": "A1g", "allowed_in": "Raman", "gruneisen_parameter": null, "slope_cm-1_per_GPa": null, "kinetic_energy_and_motion": "Bi 83%, F 17%"}, {"frequency_cm-1": 99, "symmetry": "A2u", "allowed_in": "infrared", "gruneisen_parameter": null, "slope_cm-1_per_GPa": null, "kinetic_energy_and_motion": "F 85%, Bi 15%"}, {"frequency_cm-1": 109, "symmetry": "Eu", "allowed_in": "infrared", "gruneisen_parameter": null, "slope_cm-1_per_GPa": null, "kinetic_energy_and_motion": "Bi 92%"}, {"frequency_cm-1": 119, "symmetry": "A2g", "allowed_in": "neither Raman nor infrared", "gruneisen_parameter": null, "slope_cm-1_per_GPa": null, "kinetic_energy_and_motion": "F 54%, Bi 46%"}, {"frequency_cm-1": 135, "symmetry": "Eg", "allowed_in": "Raman", "gruneisen_parameter": null, "slope_cm-1_per_GPa": null, "kinetic_energy_and_motion": "F 61%, Bi 39%"}, {"frequency_cm-1": 137, "symmetry": "A1u", "allowed_in": "neither Raman nor infrared", "gruneisen_parameter": null, "slope_cm-1_per_GPa": null, "kinetic_energy_and_motion": "Bi 62%, F 38%"}, {"frequency_cm-1": 143, "symmetry": "A2g", "allowed_in": "neither Raman nor infrared", "gruneisen_parameter": null, "slope_cm-1_per_GPa": null, "kinetic_energy_and_motion": "Bi 76%, F 24%"}, {"frequency_cm-1": 145, "symmetry": "Eu", "allowed_in": "infrared", "gruneisen_parameter": null, "slope_cm-1_per_GPa": null, "kinetic_energy_and_motion": "F 99%; stretches Bi–F"}, {"frequency_cm-1": 149, "symmetry": "A2u", "allowed_in": "infrared", "gruneisen_parameter": null, "slope_cm-1_per_GPa": null, "kinetic_energy_and_motion": "Bi 72%, F 28%"}, {"frequency_cm-1": 173, "symmetry": "Eu", "allowed_in": "infrared", "gruneisen_parameter": null, "slope_cm-1_per_GPa": null, "kinetic_energy_and_motion": "F 94%"}, {"frequency_cm-1": 175, "symmetry": "Eg", "allowed_in": "Raman", "gruneisen_parameter": null, "slope_cm-1_per_GPa": null, "kinetic_energy_and_motion": "F 97%; stretches Bi–F"}, {"frequency_cm-1": 175, "symmetry": "A2g", "allowed_in": "neither Raman nor infrared", "gruneisen_parameter": null, "slope_cm-1_per_GPa": null, "kinetic_energy_and_motion": "F 77%, Bi 23%"}, {"frequency_cm-1": 191, "symmetry": "Eg", "allowed_in": "Raman", "gruneisen_parameter": null, "slope_cm-1_per_GPa": null, "kinetic_energy_and_motion": "F 100%"}, {"frequency_cm-1": 194, "symmetry": "A1g", "allowed_in": "Raman", "gruneisen_parameter": null, "slope_cm-1_per_GPa": null, "kinetic_energy_and_motion": "F 90%"}, {"frequency_cm-1": 203, "symmetry": "Eu", "allowed_in": "infrared", "gruneisen_parameter": null, "slope_cm-1_per_GPa": null, "kinetic_energy_and_motion": "F 99%; stretches Bi–F"}, {"frequency_cm-1": 206, "symmetry": "Eu", "allowed_in": "infrared", "gruneisen_parameter": null, "slope_cm-1_per_GPa": null, "kinetic_energy_and_motion": "F 94%"}, {"frequency_cm-1": 207, "symmetry": "A2u", "allowed_in": "infrared", "gruneisen_parameter": null, "slope_cm-1_per_GPa": null, "kinetic_energy_and_motion": "F 96%"}, {"frequency_cm-1": 210, "symmetry": "A1u", "allowed_in": "neither Raman nor infrared", "gruneisen_parameter": null, "slope_cm-1_per_GPa": null, "kinetic_energy_and_motion": "F 100%"}, {"frequency_cm-1": 222, "symmetry": "Eg", "allowed_in": "Raman", "gruneisen_parameter": null, "slope_cm-1_per_GPa": null, "kinetic_energy_and_motion": "F 95%; stretches Bi–F"}, {"frequency_cm-1": 235, "symmetry": "A1g", "allowed_in": "Raman", "gruneisen_parameter": null, "slope_cm-1_per_GPa": null, "kinetic_energy_and_motion": "F 100%"}, {"frequency_cm-1": 242, "symmetry": "A2u", "allowed_in": "infrared", "gruneisen_parameter": null, "slope_cm-1_per_GPa": null, "kinetic_energy_and_motion": "F 98%"}, {"frequency_cm-1": 246, "symmetry": "A2g", "allowed_in": "neither Raman nor infrared", "gruneisen_parameter": null, "slope_cm-1_per_GPa": null, "kinetic_energy_and_motion": "F 69%, Bi 31%"}, {"frequency_cm-1": 251, "symmetry": "Eg", "allowed_in": "Raman", "gruneisen_parameter": null, "slope_cm-1_per_GPa": null, "kinetic_energy_and_motion": "F 100%; stretches Bi–F"}, {"frequency_cm-1": 267, "symmetry": "Eu", "allowed_in": "infrared", "gruneisen_parameter": null, "slope_cm-1_per_GPa": null, "kinetic_energy_and_motion": "F 99%; stretches Bi–F"}, {"frequency_cm-1": 267, "symmetry": "A2g", "allowed_in": "neither Raman nor infrared", "gruneisen_parameter": null, "slope_cm-1_per_GPa": null, "kinetic_energy_and_motion": "F 100%"}, {"frequency_cm-1": 267, "symmetry": "A1g", "allowed_in": "Raman", "gruneisen_parameter": null, "slope_cm-1_per_GPa": null, "kinetic_energy_and_motion": "F 94%"}, {"frequency_cm-1": 286, "symmetry": "A2u", "allowed_in": "infrared", "gruneisen_parameter": null, "slope_cm-1_per_GPa": null, "kinetic_energy_and_motion": "F 92%"}, {"frequency_cm-1": 296, "symmetry": "Eg", "allowed_in": "Raman", "gruneisen_parameter": null, "slope_cm-1_per_GPa": null, "kinetic_energy_and_motion": "F 98%"}, {"frequency_cm-1": 321, "symmetry": "Eu", "allowed_in": "infrared", "gruneisen_parameter": null, "slope_cm-1_per_GPa": null, "kinetic_energy_and_motion": "F 99%; stretches Bi–F"}, {"frequency_cm-1": 327, "symmetry": "A2g", "allowed_in": "neither Raman nor infrared", "gruneisen_parameter": null, "slope_cm-1_per_GPa": null, "kinetic_energy_and_motion": "F 99%"}, {"frequency_cm-1": 331, "symmetry": "Eg", "allowed_in": "Raman", "gruneisen_parameter": null, "slope_cm-1_per_GPa": null, "kinetic_energy_and_motion": "F 99%; stretches Bi–F"}, {"frequency_cm-1": 336, "symmetry": "A1u", "allowed_in": "neither Raman nor infrared", "gruneisen_parameter": null, "slope_cm-1_per_GPa": null, "kinetic_energy_and_motion": "F 100%"}, {"frequency_cm-1": 337, "symmetry": "Eu", "allowed_in": "infrared", "gruneisen_parameter": null, "slope_cm-1_per_GPa": null, "kinetic_energy_and_motion": "F 100%; stretches Bi–F"}, {"frequency_cm-1": 345, "symmetry": "Eg", "allowed_in": "Raman", "gruneisen_parameter": null, "slope_cm-1_per_GPa": null, "kinetic_energy_and_motion": "F 100%; stretches Bi–F"}, {"frequency_cm-1": 389, "symmetry": "A1g", "allowed_in": "Raman", "gruneisen_parameter": null, "slope_cm-1_per_GPa": null, "kinetic_energy_and_motion": "F 100%; stretches Bi–F"}, {"frequency_cm-1": 424, "symmetry": "Eu", "allowed_in": "infrared", "gruneisen_parameter": null, "slope_cm-1_per_GPa": null, "kinetic_energy_and_motion": "F 100%; stretches Bi–F"}, {"frequency_cm-1": 432, "symmetry": "A1u", "allowed_in": "neither Raman nor infrared", "gruneisen_parameter": null, "slope_cm-1_per_GPa": null, "kinetic_energy_and_motion": "F 100%; stretches Bi–F"}, {"frequency_cm-1": 439, "symmetry": "Eg", "allowed_in": "Raman", "gruneisen_parameter": null, "slope_cm-1_per_GPa": null, "kinetic_energy_and_motion": "F 100%; stretches Bi–F"}], "bulk_modulus_GPa": 123, "percent_change_of_axes_for_1_percent_of_volume": {"a": 0.35, "c": 0.3}}, "structure": {"cell": {"a": 7.042, "c": 7.173}, "sites": [["Bi", "6f", 0.3456, 0, 0.25], ["F", "2a", 0, 0, 0.25], ["F", "4d", "1/3", "2/3", 0.1811], ["F", "12g", 0.0644, 0.3749, 0.9203]], "relaxed_in": "r²SCAN", "starting_structure": "a calculated one from the Materials Cloud three-dimensional crystals database, as copied in the data set Massive Atomic Diversity"}, "ground_state": {"method": "r²SCAN", "program": "dft", "energy_above_hull_meV_per_atom": 11, "magnetic_order": "none"}, "notes_on_the_results": {"notes": ["The line at 49 cm⁻¹ would turn imaginary within the range of volume, so its slope holds only close to the relaxed crystal.", "An imaginary frequency means that in r²SCAN the crystal would distort along that vibration. Moving the atoms along the vibration at 81i cm⁻¹ would lower the space group to P3c1.", "No shift counts as a value, since the structure is unstable as calculated.", "Its harmonic spectrum, by frozen waves, has a mode of 81i cm⁻¹ at Γ, so the crystal may distort at 0 K, and all of this is for the undistorted structure.", "The remaining notes are on the crystal's structure and ground state.", "The crystal lies 11 meV per atom above another structure of this formula, in space group Pnma."]}, "run_times": {"this_property": ["r²SCAN relaxation in a fixed cell, 5 runs (24 atoms, 144 k-points): from 10 s (1 step) to 21 s (5 steps) on 16 vCPUs (AMD EPYC), summing to 79 s.", "r²SCAN DFPT Γ-point phonons with their ground state, 3 runs (24 atoms, 48 k-points): 39 to 77 s each on 16 vCPUs, summing to 2.7 min.", "Together these used 65 vCPU-minutes."]}}